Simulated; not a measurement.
{"subject": "A step of wet etching: the Si–N bond of Si(NH₂)₂(OH)–NHSiH₃, attacked in water by H₂SO₄, with 3 further water molecules", "context": "The cluster is a free molecule that stands for one site of silicon nitride, with no lattice to hold it. The etchant is met in hot sulfuric acid. Clusters and etchants are crossed systematically, so this needn't be a workable etch, and one step's rate isn't a film's etch rate.", "cluster_smiles": "N[Si:1](N)(O)[NH:2][SiH3]", "etchant_smiles": "[OH:3]S(O)(=O)=O", "numbered_atoms": "1 is the centre, 2 leaves it, and 3 or an atom like it attacks. Protons on N, O, S and halogens are free to move, so the names are of the starting forms.", "total_charge": 0, "method": {"search": "A learned potential (OrbMol-v2), with a correction for the solvent that we fitted to DFT, searched at random for the complexes, intermediates and saddles, with protons passing directly or by way of the other molecules. It kept only paths on which the named etchant breaks the named bond, though a water may bind the centre too, and which leave the cluster's other bonds whole. So an attack by another of the molecules, on another bond or on a capping group may be faster. Most of that search ran on a quicker network that we taught to copy the potential, which then refined the lowest. All structures are closed shells, so no path by way of radicals, or of the solid's own electrons and holes, was searched.", "structures_and_vibrations": "B3LYP-D4 in PySCF, in a C-PCM continuum of water with SMD's radii (but at least 2 Å for metals), then converged the lowest candidates, followed each saddle downhill to both its ends by relaxations in short steps, and gave the vibrations, by differences of its forces. Its basis is def2-SVP on H to F, and def2-TZVP on heavier atoms without the main groups' f functions, with diffuse functions on N, chalcogens and halogens. Every structure, vibration and energy here is from DFT or beyond. ", "energies": "Final energies are single points by PySCF, in the def2-TZVPD basis with density fitting, in SMD's continuum of water at 25 °C, with SMD18's radii for Br and I and at least 2 Å for each metal. Elements past Kr have def2's scalar-relativistic core potentials, and there is no other relativity, no spin–orbit coupling and no counterpoise correction. The second continuum is C-PCM, with 1.2 times the van der Waals radii (1.32 Å for H, and at least 2.4 Å for metals) and no surface tensions. The values in a vacuum are on the same structures. There most ions with two or more negative charges don't bind their last electrons, which only the basis holds in. CCSD(T) is a composite estimate of its basis limit in a vacuum, with ωB97M-V's solvation energy added: Hartree–Fock in quadruple zeta, MP2's correlation extrapolated from triple and quadruple zeta (both by PySCF), and Psi4's DLPNO-CCSD(T) less its local MP2 in triple zeta, with its normal cut-offs, but for a tight one on pairs and looser ones on triples. The bases are jun-cc-pV(n+d)Z for H, B to F and Al to Cl, cc-pwCVnZ for the d block, and aug-cc-pwCVnZ less its highest diffuse shell for the heavier p block, with core potentials from Cu on. The d block's outer cores and the heavier p block's d shells are correlated, and other cores are frozen. On 14 small reactions of ours, the local approximation was 0.014 eV (0.6% of their mean size) from canonical CCSD(T) on average, and at most 0.04 eV (3%), and bound every complex a little too weakly.", "charges_and_bond_orders": "Charges, Wiberg's bond orders (both in intrinsic atomic orbitals) and frontier levels are ωB97M-V's in SMD. Atoms are numbered by their lines in that point's own structure, and angles are in degrees.", "free_energies": "A free energy adds to each method's energy the zero-point and thermal terms of a rigid rotor and harmonic oscillator, with Grimme's free-rotor entropy for soft modes, at 1 mol/L. Each state is the lowest arrangement that was found for it, with no symmetry number or entropy of conformers, so values are for one bond. Changes of conformer and of hydrogen bonds, the moves of protons away from an intermediate's centre or within the reactants' and products' complexes, and a metal's uptake of water are all taken to be fast.", "barriers_and_rates": "The barrier is the largest rise in free energy along the path, from the separate reactants, their complex, or any intermediate that is reached before that rise's top. B3LYP-D4, with estimated thermal terms, judges which minima off the path are so reached. But where such a minimum seemed deep enough to raise the barrier, and its way in lay within about 30 kJ/mol of that top, ωB97M-V at 25 °C settles it for all methods. Every method's barrier is along the path that is lowest by ωB97M-V, which needn't be its own lowest. Rates are Eyring's, with no tunnelling or recrossing. The continuum is that of pure water at 25 °C at every temperature, which is a rough stand-in for a hot or concentrated bath, and its own entropy is counted in the energy. Bringing molecules together costs a gas's entropy here, so a barrier from the separate reactants probably grows too fast with temperature, by roughly 15 kJ/mol in 100 K, and these rates give no reliable activation energy."}, "known_errors": "These calculations missed their check against measurements, in every method. On 31 measured rates of molecules in water, ωB97M-V's barriers are 13 kJ/mol (17%) off on average, which is over a hundredfold in rate. It orders 49 of 53 clearly different pairs of molecules' rates rightly, but its differences are about as far off as the measured ones are large. Against 19 etch rates of Si, Ge and their compounds, each taken as one site's barrier, it's 27 kJ/mol (30%) off, and orders only 16 of 21 clear pairs rightly, so it doesn't predict selectivities. Its 22 activation energies are 30 kJ/mol (51%) too low on average. No molecule tested an oxidation, fluoride's attack on Si, or any bond of Si or Ge but Si–O, and nothing tested HfO₂, ZrO₂, a low-k film or any III–V compound but AlN. For Si–N bonds, ωB97M-V's barriers are 38 kJ/mol (40%) too low on average against six etch rates of silicon nitride, and they wrongly make it faster than silica in dilute HF. In our own tests, three new searches in place of the one, with an earlier and less thorough way of following them up, moved 102 barriers by 4 kJ/mol (6%) on average, 13 of them by over 10, and by at most 26. Converging and vibrating the structures again in a triple-zeta basis on every atom moved 21 smaller cases' barriers by 1.2 kJ/mol (1.4%) on average, and by at most 4. The forces leave out the grid's response. Adding it, on a finer grid, moved 34 structures' free energies by 0.3 kJ/mol on average (0.4% of a typical barrier), and by at most 3.", "separate_reactants": {"about": "The zero of every level is the cluster alone at 1 mol/L, and the etchant together with its waters at 1 mol/L, each in the continuum. That leaves out the coming together of HSO₄⁻ and H₃O⁺ from a dilute bath, whose free energy is +21 kJ/mol by ωB97M-V at 1 mol/L, from three waters round each.", "cluster": {"centre": "Si2", "centre's_charge": 1.8, "centre's_neighbours": [{"atoms": "Si2–N5", "group": "NH(Si), which leaves", "length_ang": 1.723, "bond_order": 0.75, "charge": -1.21, "hydrogen_bonds_accepted": 0}, {"atoms": "Si2–N1", "group": "NH₂", "length_ang": 1.705, "bond_order": 0.84, "charge": -1.05, "hydrogen_bonds_accepted": 0, "angle_from_the_leaving_atom": 107}, {"atoms": "Si2–N3", "group": "NH₂", "length_ang": 1.713, "bond_order": 0.81, "charge": -1.06, "hydrogen_bonds_accepted": 0, "angle_from_the_leaving_atom": 121}, {"atoms": "Si2–O4", "group": "OH", "length_ang": 1.667, "bond_order": 0.7, "charge": -0.92, "hydrogen_bonds_accepted": 0, "angle_from_the_leaving_atom": 100}], "highest_filled_eV": -9.376, "lowest_empty_eV": 0.776}, "etchant_with_its_waters": {"molecules": "HSO₄⁻ + H₃O⁺ + 2 H₂O", "highest_filled_eV": -10.471, "imaginary_modes_counted_as_real_per_cm": ["7i"]}}, "mechanism": "associative: the centre takes a new group, and the bond breaks afterwards", "lowest_path_found": [{"point": "the reactants' complex", "molecules": "Si₂H₁₁N₃O²⁺ + SO₄²⁻ + 3 H₂O", "free_energy_at_25_C_kJ_per_mol": {"ωB97M-V": -26.9, "PBE0-D3(BJ)": -39.4, "r²SCAN-D4": -35.5, "LC-ωPBE-D3(BJ)": -33.0, "ωB97M-V in C-PCM": -32.3}, "energy_without_thermal_terms_by_ωB97M-V_kJ_per_mol": -99.7, "centre": "Si2", "centre's_charge": 1.87, "centre's_neighbours": [{"atoms": "Si2–N5", "group": "NH(Si), which leaves", "length_ang": 1.677, "bond_order": 0.88, "charge": -1.19, "hydrogen_bonds_accepted": 0}, {"atoms": "Si2–N1", "group": "NH₃", "length_ang": 1.811, "bond_order": 0.59, "charge": -0.82, "hydrogen_bonds_accepted": 0, "angle_from_the_leaving_atom": 113}, {"atoms": "Si2–N3", "group": "NH₃", "length_ang": 1.807, "bond_order": 0.6, "charge": -0.82, "hydrogen_bonds_accepted": 0, "angle_from_the_leaving_atom": 108}, {"atoms": "Si2–O4", "group": "OH", "length_ang": 1.592, "bond_order": 0.9, "charge": -0.92, "hydrogen_bonds_accepted": 0, "angle_from_the_leaving_atom": 114}]}, {"point": "saddle 1", "what": "Between the two ends of its descents, Si2–O10 forms and H25 moves from O11 to O4.", "unstable_mode_per_cm": "98i", "that_mode_mostly_changes": ["O4–H25", "O11–H25"], "free_energy_at_25_C_kJ_per_mol": {"ωB97M-V": -17.7, "PBE0-D3(BJ)": -24.0, "r²SCAN-D4": -25.8, "LC-ωPBE-D3(BJ)": -22.3, "ωB97M-V in C-PCM": -23.6}, "energy_without_thermal_terms_by_ωB97M-V_kJ_per_mol": -94.9, "centre": "Si2", "centre's_charge": 1.8, "centre's_neighbours": [{"atoms": "Si2–N5", "group": "NH(Si), which leaves", "length_ang": 1.691, "bond_order": 0.85, "charge": -1.19, "hydrogen_bonds_accepted": 0}, {"atoms": "Si2–N1", "group": "NH₃", "length_ang": 1.839, "bond_order": 0.55, "charge": -0.8, "hydrogen_bonds_accepted": 0, "angle_from_the_leaving_atom": 112}, {"atoms": "Si2–N3", "group": "NH₃", "length_ang": 1.846, "bond_order": 0.56, "charge": -0.79, "hydrogen_bonds_accepted": 0, "angle_from_the_leaving_atom": 103}, {"atoms": "Si2–O4", "group": "O", "length_ang": 1.577, "bond_order": 0.99, "charge": -1.0, "hydrogen_bonds_accepted": 2, "angle_from_the_leaving_atom": 124}, {"atoms": "Si2–O10", "group": "O(S)", "length_ang": 2.629, "bond_order": 0.1, "charge": -1.01, "hydrogen_bonds_accepted": 0, "angle_from_the_leaving_atom": 79}], "other_changing_bonds": [{"atoms": "O4–H25", "length_ang": 1.329, "bond_order": 0.3}, {"atoms": "O11–H25", "length_ang": 1.108, "bond_order": 0.53}]}, {"point": "intermediate 1", "what": "an adduct", "molecules": "Si₂H₁₁N₃SO₅ + 3 H₂O", "free_energy_at_25_C_kJ_per_mol": {"ωB97M-V": -79.6, "PBE0-D3(BJ)": -80.8, "r²SCAN-D4": -78.6, "LC-ωPBE-D3(BJ)": -85.6, "ωB97M-V in C-PCM": -86.7}, "energy_without_thermal_terms_by_ωB97M-V_kJ_per_mol": -162.7, "centre": "Si2", "centre's_charge": 1.79, "centre's_neighbours": [{"atoms": "Si2–N5", "group": "NH(Si), which leaves", "length_ang": 1.709, "bond_order": 0.82, "charge": -1.18, "hydrogen_bonds_accepted": 0}, {"atoms": "Si2–N1", "group": "NH₃", "length_ang": 1.965, "bond_order": 0.45, "charge": -0.77, "hydrogen_bonds_accepted": 0, "angle_from_the_leaving_atom": 92}, {"atoms": "Si2–N3", "group": "NH₃", "length_ang": 1.848, "bond_order": 0.55, "charge": -0.8, "hydrogen_bonds_accepted": 0, "angle_from_the_leaving_atom": 116}, {"atoms": "Si2–O4", "group": "OH", "length_ang": 1.647, "bond_order": 0.78, "charge": -0.92, "hydrogen_bonds_accepted": 0, "angle_from_the_leaving_atom": 129}, {"atoms": "Si2–O11", "group": "O(S)", "length_ang": 1.809, "bond_order": 0.49, "charge": -0.94, "hydrogen_bonds_accepted": 0, "angle_from_the_leaving_atom": 89}]}, {"point": "saddle 2", "what": "Between the two ends of its descents, Si2–O13 forms.", "unstable_mode_per_cm": "76i", "that_mode_mostly_changes": ["Si2–O13"], "free_energy_at_25_C_kJ_per_mol": {"ωB97M-V": -53.7, "PBE0-D3(BJ)": -50.0, "r²SCAN-D4": -50.4, "LC-ωPBE-D3(BJ)": -57.7, "ωB97M-V in C-PCM": -65.5}, "energy_without_thermal_terms_by_ωB97M-V_kJ_per_mol": -127.5, "centre": "Si2", "centre's_charge": 1.8, "centre's_neighbours": [{"atoms": "Si2–N5", "group": "NH(Si), which leaves", "length_ang": 1.713, "bond_order": 0.76, "charge": -1.21, "hydrogen_bonds_accepted": 0}, {"atoms": "Si2–N1", "group": "NH₃", "length_ang": 1.925, "bond_order": 0.49, "charge": -0.77, "hydrogen_bonds_accepted": 0, "angle_from_the_leaving_atom": 102}, {"atoms": "Si2–N3", "group": "NH₃", "length_ang": 1.916, "bond_order": 0.49, "charge": -0.76, "hydrogen_bonds_accepted": 0, "angle_from_the_leaving_atom": 102}, {"atoms": "Si2–O4", "group": "OH", "length_ang": 1.677, "bond_order": 0.72, "charge": -0.9, "hydrogen_bonds_accepted": 0, "angle_from_the_leaving_atom": 109}, {"atoms": "Si2–O11", "group": "O(S)", "length_ang": 1.739, "bond_order": 0.58, "charge": -0.95, "hydrogen_bonds_accepted": 0, "angle_from_the_leaving_atom": 106}, {"atoms": "Si2–O13", "group": "OH₂", "length_ang": 3.149, "bond_order": 0.04, "charge": -0.81, "hydrogen_bonds_accepted": 1, "angle_from_the_leaving_atom": 168}]}, {"point": "intermediate 2", "what": "an adduct", "molecules": "Si₂H₁₃N₃SO₆ + 2 H₂O", "free_energy_at_25_C_kJ_per_mol": {"ωB97M-V": -68.4, "PBE0-D3(BJ)": -65.1, "r²SCAN-D4": -67.1, "LC-ωPBE-D3(BJ)": -75.5, "ωB97M-V in C-PCM": -77.5}, "energy_without_thermal_terms_by_ωB97M-V_kJ_per_mol": -155.2, "centre": "Si2", "centre's_charge": 1.75, "centre's_neighbours": [{"atoms": "Si2–N5", "group": "NH(Si), which leaves", "length_ang": 1.762, "bond_order": 0.69, "charge": -1.2, "hydrogen_bonds_accepted": 0}, {"atoms": "Si2–N1", "group": "NH₃", "length_ang": 1.954, "bond_order": 0.46, "charge": -0.75, "hydrogen_bonds_accepted": 0, "angle_from_the_leaving_atom": 95}, {"atoms": "Si2–N3", "group": "NH₃", "length_ang": 1.952, "bond_order": 0.45, "charge": -0.75, "hydrogen_bonds_accepted": 0, "angle_from_the_leaving_atom": 94}, {"atoms": "Si2–O4", "group": "OH₂", "length_ang": 1.918, "bond_order": 0.41, "charge": -0.71, "hydrogen_bonds_accepted": 0, "angle_from_the_leaving_atom": 175}, {"atoms": "Si2–O10", "group": "O(S)", "length_ang": 1.827, "bond_order": 0.48, "charge": -0.94, "hydrogen_bonds_accepted": 0, "angle_from_the_leaving_atom": 88}, {"atoms": "Si2–O13", "group": "OH", "length_ang": 1.706, "bond_order": 0.64, "charge": -0.94, "hydrogen_bonds_accepted": 0, "angle_from_the_leaving_atom": 95}]}, {"point": "saddle 3", "what": "Between the two ends of its descents, Si2–O10 breaks and H25 moves from O4 to O11.", "unstable_mode_per_cm": "492i", "that_mode_mostly_changes": ["O4–H25", "O11–H25"], "free_energy_at_25_C_kJ_per_mol": {"ωB97M-V": -57.1, "PBE0-D3(BJ)": -55.3, "r²SCAN-D4": -60.5, "LC-ωPBE-D3(BJ)": -62.7, "ωB97M-V in C-PCM": -71.1}, "energy_without_thermal_terms_by_ωB97M-V_kJ_per_mol": -129.9, "centre": "Si2", "centre's_charge": 1.76, "centre's_neighbours": [{"atoms": "Si2–N5", "group": "NH(Si), which leaves", "length_ang": 1.747, "bond_order": 0.7, "charge": -1.2, "hydrogen_bonds_accepted": 0}, {"atoms": "Si2–N1", "group": "NH₃", "length_ang": 1.955, "bond_order": 0.46, "charge": -0.75, "hydrogen_bonds_accepted": 0, "angle_from_the_leaving_atom": 97}, {"atoms": "Si2–N3", "group": "NH₃", "length_ang": 1.941, "bond_order": 0.46, "charge": -0.75, "hydrogen_bonds_accepted": 0, "angle_from_the_leaving_atom": 98}, {"atoms": "Si2–O4", "group": "OH", "length_ang": 1.761, "bond_order": 0.56, "charge": -0.82, "hydrogen_bonds_accepted": 1, "angle_from_the_leaving_atom": 97}, {"atoms": "Si2–O10", "group": "O(S)", "length_ang": 2.158, "bond_order": 0.28, "charge": -0.97, "hydrogen_bonds_accepted": 0, "angle_from_the_leaving_atom": 178}, {"atoms": "Si2–O13", "group": "OH", "length_ang": 1.702, "bond_order": 0.65, "charge": -0.93, "hydrogen_bonds_accepted": 0, "angle_from_the_leaving_atom": 95}], "other_changing_bonds": [{"atoms": "O4–H25", "length_ang": 1.291, "bond_order": 0.34}, {"atoms": "O11–H25", "length_ang": 1.138, "bond_order": 0.5}]}, {"point": "intermediate 3", "what": "an adduct", "molecules": "Si₂H₁₂N₃O₂⁺ + HSO₄⁻ + 2 H₂O", "free_energy_at_25_C_kJ_per_mol": {"ωB97M-V": -86.6, "PBE0-D3(BJ)": -88.0, "r²SCAN-D4": -90.9, "LC-ωPBE-D3(BJ)": -90.3, "ωB97M-V in C-PCM": -92.9}, "energy_without_thermal_terms_by_ωB97M-V_kJ_per_mol": -171.6, "centre": "Si2", "centre's_charge": 1.79, "centre's_neighbours": [{"atoms": "Si2–N5", "group": "NH(Si), which leaves", "length_ang": 1.727, "bond_order": 0.79, "charge": -1.18, "hydrogen_bonds_accepted": 0}, {"atoms": "Si2–N1", "group": "NH₃", "length_ang": 1.968, "bond_order": 0.44, "charge": -0.76, "hydrogen_bonds_accepted": 0, "angle_from_the_leaving_atom": 91}, {"atoms": "Si2–N3", "group": "NH₃", "length_ang": 1.978, "bond_order": 0.45, "charge": -0.77, "hydrogen_bonds_accepted": 0, "angle_from_the_leaving_atom": 92}, {"atoms": "Si2–O4", "group": "OH", "length_ang": 1.666, "bond_order": 0.71, "charge": -0.9, "hydrogen_bonds_accepted": 1, "angle_from_the_leaving_atom": 122}, {"atoms": "Si2–O13", "group": "OH", "length_ang": 1.657, "bond_order": 0.73, "charge": -0.94, "hydrogen_bonds_accepted": 0, "angle_from_the_leaving_atom": 121}]}, {"point": "saddle 4", "what": "Between the two ends of its descents, H20 moves from O11 to N5.", "unstable_mode_per_cm": "934i", "that_mode_mostly_changes": ["N5–H20", "O11–H20"], "free_energy_at_25_C_kJ_per_mol": {"ωB97M-V": -72.0, "PBE0-D3(BJ)": -78.2, "r²SCAN-D4": -82.3, "LC-ωPBE-D3(BJ)": -81.3, "ωB97M-V in C-PCM": -76.3}, "energy_without_thermal_terms_by_ωB97M-V_kJ_per_mol": -149.6, "note": "By ωB97M-V, with the thermal terms, it lies under a neighbouring minimum, and so is no barrier from that side.", "centre": "Si2", "centre's_charge": 1.8, "centre's_neighbours": [{"atoms": "Si2–N5", "group": "NH(Si), which leaves", "length_ang": 1.798, "bond_order": 0.62, "charge": -1.09, "hydrogen_bonds_accepted": 1}, {"atoms": "Si2–N1", "group": "NH₃", "length_ang": 1.946, "bond_order": 0.47, "charge": -0.76, "hydrogen_bonds_accepted": 0, "angle_from_the_leaving_atom": 91}, {"atoms": "Si2–N3", "group": "NH₃", "length_ang": 1.964, "bond_order": 0.46, "charge": -0.77, "hydrogen_bonds_accepted": 0, "angle_from_the_leaving_atom": 90}, {"atoms": "Si2–O4", "group": "OH", "length_ang": 1.635, "bond_order": 0.8, "charge": -0.92, "hydrogen_bonds_accepted": 0, "angle_from_the_leaving_atom": 120}, {"atoms": "Si2–O13", "group": "OH", "length_ang": 1.657, "bond_order": 0.74, "charge": -0.9, "hydrogen_bonds_accepted": 0, "angle_from_the_leaving_atom": 115}], "other_changing_bonds": [{"atoms": "N5–H20", "length_ang": 1.324, "bond_order": 0.38}, {"atoms": "O11–H20", "length_ang": 1.189, "bond_order": 0.45}]}, {"point": "intermediate 4", "what": "an adduct", "molecules": "Si₂H₁₃N₃O₂²⁺ + SO₄²⁻ + 2 H₂O", "free_energy_at_25_C_kJ_per_mol": {"ωB97M-V": -71.7, "PBE0-D3(BJ)": -76.8, "r²SCAN-D4": -77.9, "LC-ωPBE-D3(BJ)": -81.8, "ωB97M-V in C-PCM": -68.9}, "energy_without_thermal_terms_by_ωB97M-V_kJ_per_mol": -161.1, "centre": "Si2", "centre's_charge": 1.81, "centre's_neighbours": [{"atoms": "Si2–N5", "group": "NH₂(Si), which leaves", "length_ang": 1.836, "bond_order": 0.56, "charge": -0.99, "hydrogen_bonds_accepted": 0}, {"atoms": "Si2–N1", "group": "NH₃", "length_ang": 1.943, "bond_order": 0.48, "charge": -0.78, "hydrogen_bonds_accepted": 0, "angle_from_the_leaving_atom": 90}, {"atoms": "Si2–N3", "group": "NH₃", "length_ang": 1.945, "bond_order": 0.46, "charge": -0.76, "hydrogen_bonds_accepted": 0, "angle_from_the_leaving_atom": 89}, {"atoms": "Si2–O4", "group": "OH", "length_ang": 1.627, "bond_order": 0.82, "charge": -0.92, "hydrogen_bonds_accepted": 0, "angle_from_the_leaving_atom": 118}, {"atoms": "Si2–O13", "group": "OH", "length_ang": 1.651, "bond_order": 0.75, "charge": -0.9, "hydrogen_bonds_accepted": 0, "angle_from_the_leaving_atom": 114}]}, {"point": "saddle 5", "what": "Between the two ends of its descents, Si2–O11 forms.", "unstable_mode_per_cm": "81i", "that_mode_mostly_changes": ["Si2–O11"], "free_energy_at_25_C_kJ_per_mol": {"ωB97M-V": -48.4, "PBE0-D3(BJ)": -47.1, "r²SCAN-D4": -50.2, "LC-ωPBE-D3(BJ)": -55.6, "ωB97M-V in C-PCM": -47.9}, "energy_without_thermal_terms_by_ωB97M-V_kJ_per_mol": -141.8, "centre": "Si2", "centre's_charge": 1.79, "centre's_neighbours": [{"atoms": "Si2–N5", "group": "NH₂(Si), which leaves", "length_ang": 1.896, "bond_order": 0.53, "charge": -0.94, "hydrogen_bonds_accepted": 0}, {"atoms": "Si2–N1", "group": "NH₃", "length_ang": 1.921, "bond_order": 0.49, "charge": -0.77, "hydrogen_bonds_accepted": 0, "angle_from_the_leaving_atom": 87}, {"atoms": "Si2–N3", "group": "NH₃", "length_ang": 1.938, "bond_order": 0.49, "charge": -0.77, "hydrogen_bonds_accepted": 0, "angle_from_the_leaving_atom": 88}, {"atoms": "Si2–O4", "group": "OH", "length_ang": 1.659, "bond_order": 0.71, "charge": -0.91, "hydrogen_bonds_accepted": 0, "angle_from_the_leaving_atom": 102}, {"atoms": "Si2–O11", "group": "O(S)", "length_ang": 2.652, "bond_order": 0.11, "charge": -1.02, "hydrogen_bonds_accepted": 1, "angle_from_the_leaving_atom": 70}, {"atoms": "Si2–O13", "group": "OH", "length_ang": 1.652, "bond_order": 0.76, "charge": -0.93, "hydrogen_bonds_accepted": 0, "angle_from_the_leaving_atom": 148}]}, {"point": "intermediate 5", "what": "an adduct", "molecules": "Si₂H₁₃N₃SO₆ + 2 H₂O", "free_energy_at_25_C_kJ_per_mol": {"ωB97M-V": -103.5, "PBE0-D3(BJ)": -98.7, "r²SCAN-D4": -100.4, "LC-ωPBE-D3(BJ)": -111.4, "ωB97M-V in C-PCM": -109.2}, "energy_without_thermal_terms_by_ωB97M-V_kJ_per_mol": -194.1, "centre": "Si2", "centre's_charge": 1.76, "centre's_neighbours": [{"atoms": "Si2–N5", "group": "NH₂(Si), which leaves", "length_ang": 1.972, "bond_order": 0.45, "charge": -0.93, "hydrogen_bonds_accepted": 0}, {"atoms": "Si2–N1", "group": "NH₃", "length_ang": 1.935, "bond_order": 0.47, "charge": -0.76, "hydrogen_bonds_accepted": 0, "angle_from_the_leaving_atom": 91}, {"atoms": "Si2–N3", "group": "NH₃", "length_ang": 1.952, "bond_order": 0.46, "charge": -0.76, "hydrogen_bonds_accepted": 0, "angle_from_the_leaving_atom": 180}, {"atoms": "Si2–O4", "group": "OH", "length_ang": 1.734, "bond_order": 0.59, "charge": -0.89, "hydrogen_bonds_accepted": 1, "angle_from_the_leaving_atom": 90}, {"atoms": "Si2–O10", "group": "O(S)", "length_ang": 1.8, "bond_order": 0.51, "charge": -0.95, "hydrogen_bonds_accepted": 0, "angle_from_the_leaving_atom": 89}, {"atoms": "Si2–O13", "group": "OH", "length_ang": 1.712, "bond_order": 0.64, "charge": -0.96, "hydrogen_bonds_accepted": 0, "angle_from_the_leaving_atom": 90}]}, {"point": "saddle 6", "what": "Between the two ends of its descents, Si2–N5 breaks.", "unstable_mode_per_cm": "101i", "that_mode_mostly_changes": ["Si2–N5"], "free_energy_at_25_C_kJ_per_mol": {"ωB97M-V": -80.9, "PBE0-D3(BJ)": -72.4, "r²SCAN-D4": -79.5, "LC-ωPBE-D3(BJ)": -81.8, "ωB97M-V in C-PCM": -90.1}, "energy_without_thermal_terms_by_ωB97M-V_kJ_per_mol": -164.5, "centre": "Si2", "centre's_charge": 1.81, "centre's_neighbours": [{"atoms": "Si2–N5", "group": "NH₂(Si), which leaves", "length_ang": 2.763, "bond_order": 0.11, "charge": -1.0, "hydrogen_bonds_accepted": 0}, {"atoms": "Si2–N1", "group": "NH₃", "length_ang": 1.943, "bond_order": 0.46, "charge": -0.76, "hydrogen_bonds_accepted": 0, "angle_from_the_leaving_atom": 93}, {"atoms": "Si2–N3", "group": "NH₃", "length_ang": 1.872, "bond_order": 0.52, "charge": -0.78, "hydrogen_bonds_accepted": 0, "angle_from_the_leaving_atom": 176}, {"atoms": "Si2–O4", "group": "OH", "length_ang": 1.661, "bond_order": 0.74, "charge": -0.93, "hydrogen_bonds_accepted": 0, "angle_from_the_leaving_atom": 77}, {"atoms": "Si2–O10", "group": "O(S)", "length_ang": 1.778, "bond_order": 0.54, "charge": -0.95, "hydrogen_bonds_accepted": 0, "angle_from_the_leaving_atom": 85}, {"atoms": "Si2–O13", "group": "OH", "length_ang": 1.662, "bond_order": 0.73, "charge": -0.92, "hydrogen_bonds_accepted": 0, "angle_from_the_leaving_atom": 79}]}, {"point": "the products' complex", "molecules": "SiH₈N₂SO₆ + SiH₅N + 2 H₂O", "free_energy_at_25_C_kJ_per_mol": {"ωB97M-V": -112.5, "PBE0-D3(BJ)": -109.4, "r²SCAN-D4": -114.9, "LC-ωPBE-D3(BJ)": -115.0, "ωB97M-V in C-PCM": -121.7}, "energy_without_thermal_terms_by_ωB97M-V_kJ_per_mol": -188.9, "centre": "Si2", "centre's_charge": 1.84, "centre's_neighbours": [{"atoms": "Si2–N5", "group": "NH₂(Si), which leaves", "length_ang": 3.936, "bond_order": 0, "charge": -1.0, "hydrogen_bonds_accepted": 1}, {"atoms": "Si2–N1", "group": "NH₃", "length_ang": 1.937, "bond_order": 0.47, "charge": -0.77, "hydrogen_bonds_accepted": 0}, {"atoms": "Si2–N3", "group": "NH₃", "length_ang": 1.929, "bond_order": 0.47, "charge": -0.77, "hydrogen_bonds_accepted": 0}, {"atoms": "Si2–O4", "group": "OH", "length_ang": 1.634, "bond_order": 0.78, "charge": -0.93, "hydrogen_bonds_accepted": 0}, {"atoms": "Si2–O10", "group": "O(S)", "length_ang": 1.701, "bond_order": 0.6, "charge": -0.96, "hydrogen_bonds_accepted": 0}, {"atoms": "Si2–O13", "group": "OH", "length_ang": 1.657, "bond_order": 0.74, "charge": -0.91, "hydrogen_bonds_accepted": 0}]}], "other_minima": [{"point": "intermediate 6", "what": "an adduct", "molecules": "Si₂H₁₀N₃SO₅⁻ + H₃O⁺ + 2 H₂O", "free_energy_at_25_C_kJ_per_mol": {"ωB97M-V": -40.2, "PBE0-D3(BJ)": -45.6, "r²SCAN-D4": -47.0, "LC-ωPBE-D3(BJ)": -46.2, "ωB97M-V in C-PCM": -45.1}, "energy_without_thermal_terms_by_ωB97M-V_kJ_per_mol": -123.4, "centre": "Si2", "centre's_charge": 1.76, "centre's_neighbours": [{"atoms": "Si2–N5", "group": "NH(Si), which leaves", "length_ang": 1.727, "bond_order": 0.77, "charge": -1.18, "hydrogen_bonds_accepted": 0}, {"atoms": "Si2–N1", "group": "NH₂", "length_ang": 1.751, "bond_order": 0.73, "charge": -1.0, "hydrogen_bonds_accepted": 1, "angle_from_the_leaving_atom": 123}, {"atoms": "Si2–N3", "group": "NH₃", "length_ang": 1.976, "bond_order": 0.43, "charge": -0.77, "hydrogen_bonds_accepted": 0, "angle_from_the_leaving_atom": 91}, {"atoms": "Si2–O4", "group": "OH", "length_ang": 1.664, "bond_order": 0.73, "charge": -0.93, "hydrogen_bonds_accepted": 0, "angle_from_the_leaving_atom": 121}, {"atoms": "Si2–O10", "group": "O(S)", "length_ang": 1.856, "bond_order": 0.45, "charge": -0.94, "hydrogen_bonds_accepted": 0, "angle_from_the_leaving_atom": 87}]}], "net_reaction": {"about": "That bond's reaction with the neutral reagent, between separate molecules in the continuum with no explicit water, each at 1 mol/L but for water, which is pure. The form of N[Si](N)(O)OS(=O)(=O)O that is used has NH₃(Si) and O(S) in place of the named form's NH₂(Si) and OH(S), since none was found that is clearly lower by ωB97M-V. Against eight measured equilibria, ωB97M-V's net reactions are 28 kJ/mol (109%) too favourable for the four in which HF replaces a borate's OH, and 6 (47%) off on average for the rest.", "smiles": "N[Si](N)(O)N[SiH3] + O=S(=O)(O)O >> N[SiH3] + N[Si](N)(O)OS(=O)(=O)O", "free_energy_at_25_C_kJ_per_mol": {"ωB97M-V": -102.1, "PBE0-D3(BJ)": -103.0, "r²SCAN-D4": -107.0, "LC-ωPBE-D3(BJ)": -105.2, "CCSD(T)": -101.6, "ωB97M-V in C-PCM": -93.9}, "energy_without_thermal_terms_by_ωB97M-V_kJ_per_mol": -108.8}, "other_saddles_or_held_points": {"about": "These are the structures' own B3LYP-D4 energies, with no thermal terms, above the reactants' complex. None is on the paths above.", "list": [{"between": ["intermediate 6", "intermediate 1"], "is_a_saddle": true, "energy_kJ_per_mol": 2.0, "changing_bonds_ang": ["N–H 1.57", "O–H 1.24", "O–H 1.18", "O–H 1.06"]}, {"between": ["intermediate 5", "intermediate 2"], "is_a_saddle": true, "energy_kJ_per_mol": 6.7, "changing_bonds_ang": ["O–H 1.52", "N–H 1.62", "O–H 1.22", "O–H 1.04", "O–H 1.20", "O–H 1.03"]}, {"between": ["intermediate 5", "an adduct"], "is_a_saddle": true, "energy_kJ_per_mol": 19.3, "changing_bonds_ang": ["N–H 1.56", "O–H 1.24", "O–H 1.18", "O–H 1.07"]}, {"between": ["the reactants' complex", "intermediate 6"], "is_a_saddle": true, "energy_kJ_per_mol": 30.2, "changing_bonds_ang": ["Si–O 2.42"]}]}, "starts_in_the_search": 9400, "series": ["Si–NHSiH₃, with NH₂ or OH on the centre, in which what changes is the number of OH groups on the centre", "Si(NH₂)₂(OH)–NHSiH₃ with each etchant"], "structures_ang": {"the separate cluster": ["N -0.468 0.579 2.081", "Si -0.015 0.574 0.437", "N 1.290 1.677 0.331", "O -1.118 1.071 -0.710", "N 0.180 -1.072 -0.034", "Si -0.251 -1.839 -1.521", "H -0.494 1.441 2.620", "H -1.112 -0.114 2.453", "H 1.650 1.953 -0.581", "H 2.042 1.643 1.017", "H -1.260 2.024 -0.802", "H 0.674 -1.667 0.631", "H -1.722 -1.955 -1.709", "H 0.326 -3.207 -1.509", "H 0.279 -1.109 -2.703"], "the reactants' complex": ["N -0.829 0.079 1.048", "Si 0.679 -0.883 0.768", "N 1.708 0.369 -0.031", "O 0.335 -2.085 -0.218", "N 1.430 -1.353 2.193", "Si 1.413 -2.893 3.028", "O -1.113 -0.524 -3.310", "S -2.164 -0.785 -2.295", "O -3.485 -0.920 -2.919", "O -2.176 0.343 -1.299", "O -1.825 -2.042 -1.547", "O 0.292 2.667 0.997", "O -0.951 2.770 -1.438", "O 0.964 1.051 -2.546", "H -0.179 2.891 0.156", "H -1.411 0.164 0.161", "H 1.641 1.287 0.449", "H 2.701 0.102 -0.053", "H 0.450 1.852 -2.309", "H 1.975 -0.624 2.664", "H 0.315 -3.701 2.456", "H 1.187 -2.653 4.473", "H 2.701 -3.609 2.859", "H 1.419 0.573 -1.048", "H -0.520 -2.090 -0.791", "H 0.224 3.445 1.568", "H -1.504 3.473 -1.810", "H -1.498 1.945 -1.460", "H 0.260 0.423 -2.852", "H -1.431 -0.333 1.772", "H -0.607 1.059 1.333"], "saddle 1": ["N -0.501 1.369 0.700", "Si 0.859 0.179 0.359", "N 1.318 -0.153 2.116", "O 0.313 -1.204 -0.166", "N 2.232 0.956 -0.247", "Si 2.755 1.426 -1.848", "O -0.350 0.325 -4.293", "S -0.748 0.132 -2.905", "O -2.204 0.235 -2.719", "O -0.031 1.021 -1.966", "O -0.325 -1.318 -2.513", "O -1.025 -1.049 3.354", "O -2.946 0.245 -0.030", "O -1.923 -2.130 0.999", "H -1.437 -1.549 2.608", "H -0.537 1.712 1.668", "H 0.487 -0.511 2.662", "H 2.043 -0.879 2.181", "H -1.071 -1.919 0.532", "H 2.951 1.139 0.456", "H 4.213 1.674 -1.691", "H 2.146 2.683 -2.338", "H 2.578 0.347 -2.843", "H 1.682 0.666 2.622", "H -0.032 -1.325 -1.444", "H -0.907 -1.699 4.064", "H -2.778 0.213 -0.999", "H -2.781 -0.671 0.285", "H -2.116 -3.062 0.817", "H -0.415 2.195 0.096", "H -1.451 0.955 0.481"], "intermediate 1": ["N -0.313 0.502 -3.152", "Si -0.209 -0.295 -1.359", "N 0.423 1.317 -0.714", "O 0.942 -1.293 -1.986", "N -1.904 -0.512 -1.307", "Si -2.842 -1.215 -0.023", "O 1.886 -0.964 1.728", "S 0.854 -1.850 1.150", "O 0.037 -2.473 2.175", "O 1.445 -2.803 0.202", "O -0.101 -0.936 0.329", "O -0.941 2.013 1.674", "O 3.139 0.901 0.111", "O 1.055 1.127 3.321", "H -0.945 1.308 -3.224", "H 0.604 0.812 -3.491", "H 0.345 2.116 -1.350", "H -0.089 1.580 0.163", "H 0.777 0.779 4.182", "H -2.454 -0.214 -2.111", "H -4.249 -1.199 -0.502", "H -2.472 -2.618 0.273", "H -2.784 -0.434 1.239", "H 1.433 1.250 -0.449", "H 1.277 -1.976 -1.364", "H -1.687 1.399 1.757", "H -0.278 1.695 2.337", "H 3.486 1.618 0.663", "H 2.839 0.212 0.746", "H -0.644 -0.188 -3.834", "H 1.368 0.341 2.816"], "saddle 2": ["N 1.906 0.009 -1.035", "Si 0.669 0.138 0.434", "N -0.607 -0.510 1.706", "O 1.828 -0.487 1.471", "N 0.579 1.832 0.673", "Si 1.569 2.799 1.707", "O -0.153 0.932 -2.809", "S -1.234 0.489 -1.932", "O -2.094 -0.525 -2.534", "O -1.983 1.609 -1.357", "O -0.573 -0.261 -0.716", "O -2.994 1.104 1.199", "O 1.084 -2.803 -0.613", "O -1.456 -3.125 -1.685", "H 2.055 -0.985 -1.250", "H 2.821 0.435 -0.851", "H -0.796 -1.512 1.599", "H -1.515 -0.017 1.601", "H -1.480 -3.715 -2.454", "H 0.180 -2.953 -0.976", "H 3.009 2.560 1.435", "H 1.347 2.525 3.153", "H 1.248 4.223 1.446", "H -0.206 2.314 0.233", "H 2.749 -0.538 1.183", "H -3.832 0.622 1.133", "H -0.284 -0.376 2.669", "H -1.712 -2.243 -2.033", "H -2.753 1.317 0.271", "H 1.517 0.451 -1.880", "H 1.111 -3.307 0.213"], "intermediate 2": ["N -1.008 -1.023 0.651", "Si -0.823 0.609 -0.407", "N -0.333 2.108 -1.558", "O 0.360 -0.392 -1.538", "N -1.794 1.599 0.679", "Si -1.307 2.415 2.106", "O 1.751 -0.820 1.657", "S 2.015 0.432 0.922", "O 2.731 1.413 1.716", "O 0.636 1.057 0.595", "O 2.661 0.152 -0.378", "O 0.116 -2.957 -1.558", "O -2.126 0.163 -1.415", "O 1.870 -3.312 0.460", "H -1.140 -1.871 0.093", "H -1.835 -0.930 1.247", "H -1.182 2.577 -1.886", "H 0.219 2.808 -1.054", "H 2.786 -3.494 0.197", "H -2.776 1.688 0.427", "H -2.523 3.049 2.690", "H -0.313 3.502 1.887", "H -0.736 1.519 3.149", "H 0.802 -3.187 -0.874", "H 1.325 -0.251 -1.330", "H 0.395 -3.392 -2.378", "H 0.202 1.846 -2.391", "H -1.902 -0.299 -2.234", "H 0.235 -1.400 -1.618", "H -0.203 -1.192 1.268", "H 1.894 -2.419 0.875"], "saddle 3": ["N -0.706 -0.755 1.032", "Si -0.421 0.877 -0.006", "N 0.320 2.473 -0.824", "O 0.643 -0.024 -1.082", "N -1.866 0.761 -0.981", "Si -3.444 1.336 -0.620", "O 2.253 -1.055 1.886", "S 2.563 0.239 1.266", "O 3.674 0.931 1.881", "O 1.327 1.088 1.242", "O 2.899 -0.007 -0.224", "O 0.034 -2.604 -1.340", "O -1.134 1.816 1.221", "O 1.999 -3.378 0.367", "H -0.929 -1.556 0.432", "H -1.499 -0.628 1.666", "H 0.614 2.316 -1.792", "H -0.383 3.217 -0.837", "H 2.107 -2.580 0.932", "H -1.764 0.309 -1.887", "H -4.336 0.940 -1.743", "H -3.528 2.816 -0.481", "H -4.006 0.760 0.632", "H 0.750 -2.985 -0.768", "H 1.889 -0.049 -0.748", "H 0.154 -2.997 -2.217", "H 1.131 2.840 -0.318", "H -0.581 1.989 1.993", "H 0.387 -0.971 -1.265", "H 0.101 -1.032 1.604", "H 1.752 -4.087 0.980"], "intermediate 3": ["N -1.296 -2.425 -0.719", "Si -1.006 -0.534 -0.255", "N -0.632 1.349 0.225", "O 0.356 -0.607 -1.212", "N -2.557 -0.121 -0.892", "Si -3.455 1.351 -1.078", "O 3.345 -0.464 1.863", "S 2.390 0.675 2.404", "O 3.164 1.318 3.447", "O 1.169 0.021 2.888", "O 2.094 1.560 1.265", "O 2.218 1.317 -1.497", "O -0.840 -1.013 1.323", "O 2.330 -2.019 0.067", "H -1.437 -2.581 -1.722", "H -2.099 -2.837 -0.234", "H -1.280 1.721 0.927", "H 0.312 1.447 0.640", "H 3.019 -2.279 -0.564", "H -3.090 -0.911 -1.254", "H -4.737 1.010 -1.736", "H -2.723 2.346 -1.906", "H -3.730 2.006 0.229", "H 2.337 1.466 -0.534", "H 0.931 0.185 -1.372", "H 1.637 -1.563 -0.471", "H -0.640 2.001 -0.566", "H -0.179 -0.570 1.900", "H 1.967 2.182 -1.856", "H -0.480 -2.983 -0.449", "H 2.911 -1.048 1.140"], "saddle 4": ["N 1.515 1.283 0.119", "Si 0.730 -0.071 -1.037", "N -0.058 -1.412 -2.237", "O -0.418 0.949 -1.598", "N 0.381 -1.123 0.380", "Si 1.652 -2.221 0.981", "O -2.125 1.391 3.564", "S -1.495 1.155 2.270", "O -0.673 2.312 1.835", "O -2.459 0.787 1.219", "O -0.520 -0.030 2.452", "O -2.450 -1.495 -0.382", "O 2.241 -0.259 -1.691", "O -1.005 3.384 -0.641", "H 1.887 2.057 -0.441", "H 2.306 0.937 0.673", "H 0.409 -2.325 -2.241", "H -1.036 -1.578 -1.960", "H -0.325 4.066 -0.753", "H -0.076 -0.483 1.446", "H 2.797 -1.380 1.390", "H 1.089 -2.949 2.136", "H 2.059 -3.168 -0.081", "H -0.480 -1.663 0.187", "H -0.553 1.873 -1.259", "H -3.038 -2.172 -0.016", "H -0.078 -1.084 -3.208", "H -0.953 3.121 0.309", "H -2.543 -0.718 0.216", "H 0.842 1.702 0.783", "H 2.380 -0.888 -2.414"], "intermediate 4": ["N 1.277 1.476 0.301", "Si 0.815 0.192 -1.082", "N 0.378 -1.104 -2.464", "O -0.459 1.061 -1.599", "N 0.524 -1.096 0.193", "Si 1.859 -2.272 0.574", "O -0.993 2.077 1.959", "S -1.593 0.778 2.415", "O -2.549 0.302 1.378", "O -2.268 0.960 3.709", "O -0.476 -0.211 2.545", "O -2.125 -1.829 -0.260", "O 2.348 0.187 -1.694", "O -1.520 3.191 -0.410", "H 1.566 2.367 -0.120", "H 2.060 1.184 0.898", "H 1.010 -1.910 -2.520", "H -0.575 -1.474 -2.371", "H -2.463 3.234 -0.629", "H 0.218 -0.673 1.123", "H 2.985 -1.466 1.083", "H 1.317 -3.187 1.596", "H 2.195 -2.972 -0.680", "H -0.356 -1.615 -0.064", "H -0.809 1.884 -1.155", "H -2.358 -1.104 0.374", "H 0.418 -0.649 -3.382", "H -1.477 2.835 0.516", "H -2.464 -2.642 0.143", "H 0.488 1.712 0.940", "H 3.028 0.765 -1.319"], "saddle 5": ["N -1.676 -0.772 1.519", "Si -0.343 0.525 1.040", "N 1.079 1.660 0.376", "O -1.306 1.759 1.589", "N -0.932 0.344 -0.752", "Si -2.244 1.490 -1.303", "O 2.867 -1.220 1.344", "S 2.489 -1.414 -0.083", "O 2.955 -0.230 -0.872", "O 3.044 -2.659 -0.622", "O 0.988 -1.428 -0.163", "O 1.086 0.499 -2.740", "O 0.623 -0.032 2.258", "O -0.644 -3.375 0.682", "H -1.764 -0.780 2.541", "H -1.416 -1.742 1.247", "H 1.518 2.145 1.166", "H 1.838 1.128 -0.092", "H -1.085 -3.779 -0.080", "H -1.242 -0.622 -0.922", "H -2.494 1.140 -2.716", "H -1.698 2.852 -1.168", "H -3.433 1.248 -0.466", "H -0.142 0.435 -1.441", "H -0.941 2.651 1.678", "H 1.856 0.226 -2.184", "H 0.790 2.391 -0.283", "H 0.055 -2.790 0.297", "H 1.297 1.396 -3.039", "H -2.619 -0.600 1.154", "H 1.495 -0.447 2.035"], "intermediate 5": ["N 0.969 1.728 0.679", "Si 0.545 0.235 -0.477", "N 0.947 1.355 -2.023", "O -1.088 0.818 -0.462", "N 0.135 -0.907 1.079", "Si -1.032 -2.264 0.864", "O -0.171 -2.969 -3.064", "S 0.791 -1.976 -2.610", "O 1.944 -2.567 -1.914", "O 0.023 -1.112 -1.552", "O 1.209 -1.048 -3.670", "O -2.659 1.577 1.598", "O 2.193 -0.222 -0.391", "O -0.529 1.040 3.180", "H 1.978 1.905 0.705", "H 0.517 2.595 0.369", "H 1.799 1.913 -1.912", "H 1.105 0.745 -2.840", "H -0.733 0.632 4.034", "H 1.030 -1.293 1.404", "H -1.429 -2.683 2.230", "H -2.216 -1.792 0.128", "H -0.338 -3.374 0.189", "H -1.399 1.281 2.771", "H -1.667 0.354 -1.081", "H -2.878 2.513 1.480", "H 0.188 1.998 -2.265", "H 2.384 -1.095 -0.782", "H -2.101 1.336 0.811", "H 0.667 1.591 1.654", "H -0.184 -0.313 1.869"], "saddle 6": ["N -1.376 2.072 -1.014", "Si -0.757 0.436 -0.167", "N -2.436 0.149 0.608", "O -0.922 -0.270 -1.662", "N 1.770 0.676 -1.259", "Si 2.659 2.093 -0.788", "O 1.624 -0.431 2.072", "S 1.049 -1.588 1.376", "O 1.991 -2.189 0.424", "O -0.147 -1.081 0.531", "O 0.474 -2.573 2.296", "O -2.253 -1.899 2.628", "O -0.031 1.424 0.955", "O 0.724 -2.473 -2.088", "H -1.673 2.789 -0.345", "H -2.148 1.916 -1.670", "H -2.386 -0.577 1.359", "H -2.831 0.990 1.044", "H 1.208 -2.482 -1.234", "H 1.524 0.610 -2.248", "H 3.935 2.287 -1.533", "H 1.808 3.280 -1.046", "H 2.983 1.990 0.652", "H -1.311 -2.178 2.604", "H -0.413 -1.102 -1.801", "H -2.400 -1.593 3.536", "H -3.130 -0.181 -0.072", "H 0.628 0.969 1.518", "H 2.171 -0.220 -0.976", "H -0.618 2.492 -1.563", "H 0.285 -3.335 -2.135"], "the products' complex": ["N 0.549 -0.620 -2.581", "Si 1.023 -0.669 -0.704", "N 1.452 -0.813 1.171", "O 1.033 0.964 -0.708", "N 0.468 2.604 1.409", "Si -0.838 3.565 0.755", "O -1.849 -2.702 1.085", "S -1.702 -1.381 0.479", "O -2.800 -1.046 -0.424", "O -0.430 -1.521 -0.460", "O -1.402 -0.328 1.439", "O -2.070 0.708 -2.490", "O 2.363 -1.602 -0.985", "O 0.728 -3.593 1.863", "H -0.351 -0.115 -2.685", "H 0.421 -1.547 -3.001", "H 2.381 -0.437 1.383", "H 1.434 -1.800 1.482", "H 0.749 -3.818 2.805", "H 0.212 1.992 2.188", "H -1.845 2.639 0.185", "H -1.510 4.439 1.753", "H -0.261 4.414 -0.313", "H 1.299 3.132 1.689", "H 0.921 1.513 0.125", "H -1.954 1.578 -2.078", "H 0.775 -0.319 1.761", "H 2.587 -1.847 -1.894", "H -2.410 0.138 -1.766", "H 1.240 -0.124 -3.154", "H -0.214 -3.403 1.671"], "intermediate 6": ["N -0.015 1.449 1.201", "Si 1.077 0.229 0.580", "N 1.590 -0.218 2.436", "O 0.471 -1.318 0.482", "N 2.719 0.557 0.160", "Si 3.356 0.967 -1.395", "O 0.046 0.644 -3.498", "S -0.432 0.232 -2.190", "O -1.696 0.912 -1.830", "O 0.629 0.667 -1.167", "O -0.571 -1.237 -2.065", "O -2.765 -2.544 -0.997", "O -3.399 -0.174 -0.211", "O -2.360 0.299 2.029", "H -1.984 -2.195 -1.486", "H 0.270 1.939 2.050", "H 2.056 0.546 2.936", "H 0.773 -0.481 2.997", "H -2.138 -0.515 2.507", "H 3.422 0.492 0.894", "H 4.830 1.084 -1.212", "H 2.873 2.267 -1.926", "H 3.119 -0.069 -2.431", "H 2.226 -1.021 2.465", "H 0.089 -1.551 -0.388", "H -3.349 -2.922 -1.672", "H -2.760 0.299 -0.846", "H -3.277 -1.161 -0.448", "H -3.003 -0.021 0.749", "H -0.325 2.143 0.522", "H -1.473 0.702 1.751"]}, "run_times": ["search by a learned potential (OrbMol-v2) plus a model of solvation (31 atoms): 1,460 s on 32 vCPUs (Intel Xeon).", "convergence of saddles, with the descents to their ends, by B3LYP-D4 in C-PCM water, in PySCF, 11 runs (31 atoms): 390 to 1,909 s each on 16 vCPUs (AMD EPYC, Intel Xeon).", "relaxation of the lowest candidates by B3LYP-D4 in C-PCM water, in PySCF, 8 runs (31 atoms): 273 to 780 s each on 16 vCPUs (AMD EPYC, Intel Xeon).", "vibrations by B3LYP-D4 in C-PCM water, in PySCF, 15 runs (31 atoms): 674 to 1,335 s each on 32 vCPUs (AMD EPYC, Intel Xeon).", "def2-TZVPD single points in PySCF, in four functionals in SMD water, and in ωB97M-V also in C-PCM and a vacuum, 18 runs (31 atoms): 758 to 1,082 s each on 8 vCPUs (AMD EPYC, Intel Xeon).", "search by a learned potential (OrbMol-v2) plus a model of solvation, 3 runs (15 to 16 atoms): 50 to 403 s each on 16 vCPUs (AMD EPYC).", "relaxation of the lowest candidates by B3LYP-D4 in C-PCM water, in PySCF, 4 runs (7 to 16 atoms): 19 to 214 s each on 4 vCPUs (AMD EPYC).", "vibrations by B3LYP-D4 in C-PCM water, in PySCF, 3 runs (15 to 16 atoms): 123 to 224 s each on 16 vCPUs (AMD EPYC, Intel Xeon).", "search by a learned potential (OrbMol-v2) plus a model of solvation, 2 runs (7 atoms): 22 to 141 s each on 4 vCPUs (AMD EPYC).", "vibrations by B3LYP-D4 in C-PCM water, in PySCF, 2 runs (7 atoms): 32 to 86 s each on 4 vCPUs (AMD EPYC).", "relaxation of the lowest candidates by B3LYP-D4 in C-PCM water, in PySCF (15 atoms): 202 s on 8 vCPUs (AMD EPYC).", "def2-TZVPD single points in PySCF, in four functionals in SMD water, and in ωB97M-V also in C-PCM and a vacuum, 5 runs (7 to 16 atoms): 45 to 279 s each on 4 vCPUs (AMD EPYC)."]}